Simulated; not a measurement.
{"subject": "Diffusion of one Nb adatom at an A step (with a square microfacet) of Zn(0001)", "series": ["Adatoms at an A step (with a square microfacet) of Zn(0001), in which the adatom changes", "Nb adatoms at an A step (with a square microfacet) of metals' close-packed faces, in which the substrate's metal changes"], "substrate": "The cell has Zn₁₀₈ and one adatom, in 7.78 × 18.63 Å at 90°, and is 25.7 Å high. It was cut from the hcp crystal (a = 2.594 Å in r²SCAN+rVV10, and r²SCAN+rVV10's c/a of 1.881), with close-packed rows along x, and its lowest 54 atoms are held. The slab is the vicinal (1 0 -1 8) face, whose straight steps have no kinks and lie only four or five rows apart. The clean slab was relaxed in each semilocal method, also from one random shake, which found nothing lower by over 0.02 eV. No other reconstruction was tried, whatever the real face does.", "method": {"r²SCAN+rVV10": "Plane-wave PAW in the DFT code, with a cutoff of 450 eV (the middle of a smooth one), 4 × 2 k-points shifted off Γ, Gaussian smearing of 0.15 eV extrapolated to zero, and a dipole correction. Spin is collinear, with a free moment. Each site and saddle is converged to 0.03 eV/Å on DFT's own forces, and each saddle's DFT curvature along its path is negative or nearly zero, unless a doubt says otherwise. Forces had an SCF tolerance of 1e-6 eV an atom, which is looser than the default. Each energy had the default, and the program's search for lower electronic states.", "PBEsol": "Converged in the same way at its own lattice constant (+0.1%), with a cutoff of 420 eV. Its points began at r²SCAN+rVV10's, and it had no search of its own for other sites or paths.", "RPBE": "Converged in the same way at its own lattice constant (+3.2%), with a cutoff of 420 eV. Its points began at r²SCAN+rVV10's, and it had no search of its own for other sites or paths.", "search": "The learned potential PET-MAD-S v1.6.0 and then PET-OMAD-S v1.0.0, corrected to this case's 8 r²SCAN+rVV10 points, proposed the structures. From 18 unlike places it found 1 site and traced 0 paths between sites. Exchange with the surface's atoms isn't covered. Every energy here is DFT's, but which sites a saddle joins, and the stability of each point in other directions, rest on that corrected potential.", "left_out": "The energies have no zero-point or thermal part, and no spin–orbit coupling. The cell is neutral, and the surface has no defects but those named."}, "known_errors": ["Against 5 measured barriers along steps, r²SCAN+rVV10's median error is 35% (0.27 eV), and against 10 measured Ehrlich–Schwoebel barriers it is 0.15 eV (120% of their mean size), with 0.68 eV the worst. PBEsol's are 39% and 136%, and RPBE's 30% and 98%. Always guessing the median measured value would err by 18% and 0.05 eV (44%), so both miss our marks. It was noticed afterwards that one measured descent probably counts from a trap at the step's brink. Counted so, r²SCAN+rVV10's median error falls to 0.10 eV (85%), which still misses. Real steps have kinks, at which descent can be easier. On flat faces, mostly of metals, r²SCAN+rVV10's barriers have a median error of 26% against 87 measurements, which misses our mark of 20%.", "Against 26 measured adsorption energies of metal atoms, nearly all on metals, r²SCAN+rVV10's median error is 26% (0.53 eV; always guessing the measured median gives 15%), and it binds too strongly in 21. That misses our mark of 10%.", "A harder search from other starts, begun on another potential, was made for 7 random cases of this sort (1 slower one had not ended, and may do worse). It changed none of 27 barriers by over 0.03 eV, and 1 more had a value in only one of the searches. Rearranged structures are only met by chance, and it met one over 0.1 eV below the usual search's lowest in none of those cases.", "In 4 random cases at steps, one more layer with a finer k-mesh and more vacuum changed barriers by a mean of 0.02 eV (4% of their mean size) and at most 0.05 eV, and adsorption energies by a mean of 0.01 eV (1% or less of their mean size) and at most 0.01 eV. It changed one case's Ehrlich–Schwoebel barriers by more, from +0.09 to -0.06 eV by a hop, and from -0.07 to -0.16 by exchange. Wider terraces weren't tried. "], "meanings": "An adsorption energy is from the clean slab and the free atom, and is negative where the atom binds. The terrace's hop runs along the step, between the first and second rows behind the edge's own. A barrier for descending counts from the lowest site at the brink, or from the terrace's if the brink has none. An Ehrlich–Schwoebel barrier is the descent's saddle less that of the terrace's hop. In an exchange the adatom takes the place of an atom of the edge, and pushes it out to the step's foot. Exchange on the terrace and along the foot isn't covered, though on some (100) faces it is the terrace's easier move.", "energies_eV": {"adsorption energy in the rearranged structure": {"r²SCAN+rVV10": -5.22, "PBEsol": -6.133, "RPBE": -5.096}}, "not_found": ["r²SCAN+rVV10 has no barrier for hopping on the terrace, as its search found no stable site or no path for that.", "r²SCAN+rVV10 has no barrier for hopping along the step's foot, as its search found no stable site or no path for that.", "r²SCAN+rVV10 has no barrier for descending by a hop, as its search found no stable site or no path for that."], "agreement_between_methods": ["They agree on the sign of each energy that more than one of them gives."], "sites_and_saddles_in_r²SCAN+rVV10": {"rearranged structure": {"nearest_neighbours_A": "1 Zn at 2.61, 1 Zn at 2.66, 4 Zn at 2.71, 2 Zn at 2.87, 2 Zn at 2.96", "distance_beyond_the_edge's_row_A": 0.52, "height_over_the_edge's_row_A": -0.08, "most_displaced_atom_of_the_slab": "Zn, by 3.14 Å, with its neighbours 1 Nb at 2.61, 2 Zn at 2.62 Å", "adatom's_Bader_charge_e": 0.83, "adatom's_Hirshfeld_moment_muB": 0.0, "change_in_the_work_function_eV": 0.03, "atoms_around_the_adatom_A": "Nb 0.00 0.00 0.00; Zn 0.00 2.55 0.56; Zn 0.00 1.72 -2.03; Zn -2.62 -0.62 0.24; Zn 2.62 -0.62 0.23; Zn -1.35 -0.48 -2.30; Zn 1.34 -0.48 -2.30; Zn -1.24 -2.57 -0.30; Zn 1.24 -2.57 -0.30; Zn -2.39 1.66 -0.54; Zn 2.39 1.66 -0.54; Zn 0.00 -2.68 -2.85"}}, "clean_surface": {"work_function_eV": {"r²SCAN+rVV10": 4.3, "PBEsol": 4.27, "RPBE": 3.96}}, "free_atom": {"moment_muB": {"r²SCAN+rVV10": 5.0, "PBEsol": 5.0, "RPBE": 5.0}, "has_fractional_occupations_in": ["PBEsol"]}, "run_times": ["r²SCAN+rVV10 relaxation of a bulk metal in the DFT code (2 atoms): 10 s on 8 vCPUs (AMD EPYC).", "r²SCAN+rVV10 relaxation of a clean slab (108 atoms): 30 s on one H100.", "search for sites and paths on the learned potential PET-MAD-S v1.6.0 (109 atoms): 570 s on 8 vCPUs (Intel Xeon).", "r²SCAN+rVV10 single points that steer the search in the DFT code, 4 runs (109 atoms): 19 to 28 s each on one H100.", "search for sites and paths on the learned potential PET-OMAD-S v1.0.0, corrected to the DFT points so far, 3 runs (109 atoms): 32 to 103 s each on 8 vCPUs (AMD EPYC, Intel Xeon).", "r²SCAN+rVV10 points that settle a minimum, and its search for lower states, in the DFT code (109 atoms): 45 s on one H100.", "r²SCAN+rVV10 single point of a clean slab, with the search for lower states, in the DFT code (108 atoms): 27 s on one H100.", "r²SCAN+rVV10 states of a free atom in the DFT code (1 atoms): 89 s on 8 vCPUs (AMD EPYC).", "PBEsol relaxation of a bulk metal in the DFT code (2 atoms): 8 s on 8 vCPUs (AMD EPYC).", "PBEsol relaxation of a clean slab, 2 runs (108 atoms): 9 to 20 s each on one H100.", "PBEsol single point of a clean slab, with the search for lower states, in the DFT code (108 atoms): 20 s on one H100.", "PBEsol states of a free atom in the DFT code (1 atoms): 28 s on 8 vCPUs (AMD EPYC).", "PBEsol points that settle a minimum, and its search for lower states, in the DFT code (109 atoms): 31 s on one H100.", "RPBE relaxation of a bulk metal in the DFT code (2 atoms): 8 s on 8 vCPUs (AMD EPYC).", "RPBE relaxation of a clean slab, 2 runs (108 atoms): 11 to 21 s each on one H100.", "RPBE single point of a clean slab, with the search for lower states, in the DFT code (108 atoms): 20 s on one H100.", "RPBE states of a free atom in the DFT code (1 atoms): 17 s on 8 vCPUs (AMD EPYC).", "RPBE points that settle a minimum, and its search for lower states, in the DFT code (109 atoms): 44 s on one H100."]}